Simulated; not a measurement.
{"formula": "Sr3Au4Sb4", "space_group": "Immm", "property": "optical response and colour of a metal", "method": {"name": "r²SCAN+rVV10", "program": "dft", "known_error": "In our tests on 21 metals, its reflectance near 633 nm missed the measured one by 4 percentage points in the median, but by 19 to 28 in copper, TiN and AuAl₂, and in an earlier test by 38 in VN."}, "notes": ["The spectrum is that of independent particles, without local fields or spin–orbit coupling. The free electrons' damping isn't calculated, but taken as 0.1 eV. The transitions between bands are smeared by 0.1 eV, and their lifetimes, which would smooth peaks and dips, are left out.", "A reflectance is a flat surface's at normal incidence, and the colour is that of its mirror reflection in daylight. They and ε are means over polarisations. The film is free-standing and has that mean ε, and the sunlight is AM1.5G. The sphere is far smaller than the wavelength, and a value for a range is a mean over photon energy. The dip is the lowest clear local minimum from 390 to 750 nm, and its place is only rough.", "r²SCAN+rVV10 puts the filled d bands of Au too high, so any transitions from them begin too low, in a true metal by some tenths of an eV.", "The lowest plasmon is taken as the first energy at which ε₁ rises through zero with an ε₂ under 2, or under 5 if that zero is sharp. The strongest peak of energy loss can lie far higher. Over 8 eV ε₁ often grazes zero, so the plasmon can be many eV wide, and another zero could have counted. Its energy hasn't been tested against measurement."], "structure": {"cell": {"a": 4.47, "b": 4.671, "c": 28.467}, "sites": [["Sr", "2a", 0, 0, 0], ["Sr", "4j", 0.5, 0, 0.3571], ["Au", "4i", 0, 0, 0.4529], ["Au", "4j", 0.5, 0, 0.1888], ["Sb", "4i", 0, 0, 0.2516], ["Sb", "4j", 0.5, 0, 0.0956]], "relaxed_in": "r²SCAN+rVV10", "starting_structure": "a calculated one from the Alexandria database"}, "values": {"unscreened_plasma_energy_of_free_electrons_eV": 3.37, "least_unscreened_plasma_energy_over_polarisations_eV": 1.53, "polarisation_of_plasmon_and_onset": "along b", "lowest_plasmon_eV": 11.8, "interband_onset_eV": null, "reflectance_percent": {"450 nm": 43, "550 nm": 44, "633 nm": 44, "650 nm": 44}, "permittivity_at_633_nm": {"ε1": 5.7, "ε2": 16}, "dip_in_reflectance": {"wavelength_nm": 410, "reflectance_percent": 41}, "interband_ε2": {"0.5 eV": 29, "0.75 eV": 36, "1 eV": 22, "1.25 eV": 12, "1.5 eV": 11, "2 eV": 16, "3 eV": 11, "5 eV": 7.1}, "colour_CIELAB": {"L*": 72, "a*": -1, "b*": 2, "C*": 2}, "sunlight_absorbed_by_an_opaque_piece_percent": 50, "daylight_through_a_10_nm_film_percent": 28, "width_of_hyperbolic_range_eV": 0.0, "absorption_of_a_small_sphere_in_water_um2_per_um3": {"400 to 700 nm": 16, "700 to 1350 nm": 8.8}, "mean_interband_ε2_from_800_to_2500_nm": 22}, "ground_state": {"method": "r²SCAN+rVV10", "program": "dft", "energy_above_hull_meV_per_atom": 100, "magnetic_order": "none"}, "notes_on_the_results": {"notes": ["The free electrons' plasma energy is 3.37 eV (3.6 along a, 4.3 along b and 1.5 along c). The plasmon is given for light polarised along b, where the crystal conducts best. That polarisation's ε₁ first rises through zero at 1.43 eV, but with an ε₂ of 16 that is too damped to count as a plasmon. The lowest zero that is sharp, or has little loss, is the plasmon at 11.80 eV.", "Up to 8 eV, the mean ε₂ of the transitions between bands has local peaks of 40 at 0.7 eV and 16 at 2.0 eV. For light polarised along b, the ε₂ of the transitions between bands is already over 1 at 0.3 eV, the lowest energy that is looked at, so no onset is given. A clear window, in which it stays under 1 just above the plasmon, is looked for only where the plasmon lies under 5 eV.", "At 633 nm, by axis, ε is 1.5 + 5.5i along a, 0.17 + 20i along b and 15 + 23i along c. Depending on the polarisation, it reflects 28% along a, 53% along b and 51% along c, a contrast of 26 points by the unrounded values.", "The absorption of a small sphere of it in water has no strong, clear peak between 0.5 and 5 eV, but rises to 69 μm² per μm³ by 5 eV. The sphere's plasmon needs ε₁ near −3.5 and a small ε₂.", "From 1.98 eV to 4.06 eV, ε₁ is negative for one polarisation and positive for another, and that is the widest of several such stretches. But to count as hyperbolic it has to be larger in size than ε₂ in both, and no such range is 0.05 eV wide. Within that stretch it comes nearest at 3.52 eV, where ε is 5.1 + 8.7i along a, −2.6 + 10i along b and −2.2 + 12i along c."]}, "run_times": {"this_property": ["r²SCAN+rVV10 single point with independent-particle optics (11 atoms, 200 k-points, 181 bands, k·p interpolation between the k-points): 4.2 min on 4 vCPUs (Intel Xeon)."]}}